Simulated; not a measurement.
{"formula": "CdCr2O4", "space_group": "Fd-3m", "property": "relaxed structure and ground state", "method": {"name": "HSEsol", "program": "dft", "in_general": "The crystal is relaxed with density functional theory in a plane-wave PAW code, using HSEsol, a hybrid of PBEsol with a quarter of exact exchange at short range, with spin. DFT starts from a learned potential's guess (PET-MAD or PET-OMat) where that lies near the starting structure, and from the starting structure too where the guess goes far. A few collinear magnetic orders are tried wherever a moment survives, and the relaxation keeps the starting symmetry unless such an order lowers it. All this is at 0 K, for perfectly ordered crystals, without zero-point energy, spin–orbit coupling, a Hubbard U or long-range dispersion forces. Here r²SCAN relaxes each crystal first and searches its magnetic orders. HSEsol then relaxes it again on a coarser k-mesh, and its energy is corrected to the usual mesh by the change that r²SCAN shows between the two. In HSE06, where we tested it, that leaves an error of about 2 meV per atom in an insulator, and up to 20 in a metal. Where both functionals give a crystal no moments and a gap of over 0.15 eV, and r²SCAN shows that the coarser mesh displaces its structure, that is corrected in the same way.", "caveats": ["HSEsol keeps HSE06's screening length, which HSE06's authors chose partly by its agreement with 13 solids' measured band gaps, and this crystal may have been among them."]}, "structure": {"origin_choice": 2, "cell": {"a": 8.522}, "sites": [["Cd", "8a", 0.125, 0.125, 0.125], ["Cr", "16d", 0.5, 0.5, 0.5], ["O", "32e", 0.2686, 0.2686, 0.2686]], "relaxed_in": "HSEsol", "starting_structure": "a measured one from the Crystallography Open Database", "before_relaxation": {"space_group": "Fd-3m", "origin_choice": 2, "cell": {"a": 8.596}, "sites": [["Cd", "8a", 0.125, 0.125, 0.125], ["Cr", "16d", 0.5, 0.5, 0.5], ["O", "32e", 0.2646, 0.2646, 0.2646]]}}, "values": {"volume_Å3_per_atom": 11.05, "density_g_per_cm3": 6.02, "formation_energy_eV_per_atom": -2.108, "band_gap_eV": 3.81, "least_direct_gap_eV": 4.02, "magnetic_order": "antiferromagnetic", "net_spin_moment_μB_per_formula_unit": 0.0, "largest_atomic_spin_moment_μB": 2.46}, "measured": ["Measured at an unlisted temperature: a = 8.596 Å (Raccah et al., Journal of Applied Physics, 1966; COD 9012052). The relaxed volume is 2.6% smaller. In the measured cell, the relaxed fractional coordinates put every atom within 0.06 Å of its measured place."], "notes_on_the_results": {"notes": ["Relaxed CdCr₂O₄: space group Fd-3m, 14 atoms in the primitive cell, 11.05 Å³ per atom, 6.02 g/cm³", "Neighbours: Cd has 4 O at 2.12 Å [CdO₄ tetrahedron]. Cr has 6 O at 1.98 Å [CrO₆ octahedron, angles 81 to 99°]. O has 3 Cr at 1.98 Å and 1 Cd at 2.12 Å. The shortest Cr–Cr distance is 3.01 Å, Cd–Cr 3.53 Å and Cd–Cd 3.69 Å.", "Formation energy: −2.108 eV per atom, from hcp Cd (space group P6_3/mmc), antiferromagnetic bcc Cr (space group Im-3m) and O₂ molecules.", "Magnetism: antiferromagnetic, with no net moment. Spins are opposed in 1/3 of the Cr–Cr pairs at 3.01 Å. The spins form (100) layers 2.1 Å apart, two up and two down. The moments within atomic spheres, whose radii are about 0.4 of each atom's shortest bond and so grow with it, are Cr ±2.46 μB. r²SCAN searched the magnetic orders from six collinear starts, and its best with opposed spins was then relaxed in HSEsol, as were parallel spins. In HSEsol it lies 2.5 meV per Cr below them. In r²SCAN itself, the best order with opposed spins lies 1.6 meV per Cr below parallel spins.", "This order strains the crystal by up to 0.4% and shifts atoms by up to 0.01 Å, which is averaged out in the structure above.", "r²SCAN had relaxed the crystal to 11.40 Å³ per atom.", "Band gap (HSEsol): 3.81 eV, indirect. The least direct gap is 4.02 eV. That is in the zone of the magnetic cell, which is twice as large as the crystal's primitive cell and folds its bands. On this structure r²SCAN's gap is 2.27 eV, and its least direct gap is 2.36 eV."]}, "run_times": {"this_calculation": ["r²SCAN single point, 12 runs: from 7 s (14 atoms, 4×4×4 k-mesh, light settings) to 81 s (28 atoms, 32 k-points, spin-polarised) on 4 vCPUs (Intel Xeon), summing to 6.6 min.", "r²SCAN single point, 2 runs (28 atoms, 108 k-points, spin-polarised): 24 to 67 s each on 16 vCPUs.", "r²SCAN relaxation (14 atoms, 4×4×4 k-mesh, spin-polarised, 5 steps): 55 s on 4 vCPUs (Intel Xeon).", "r²SCAN relaxation, 2 runs (spin-polarised): 21 s (14 atoms, 4×4×4 k-mesh, 4 steps) and 47 s (28 atoms, 36 k-points, 5 steps) on 16 vCPUs (AMD EPYC).", "HSEsol single point, 2 runs (28 atoms, 32 k-points, spin-polarised): 3.4 to 3.5 min each on 32 vCPUs (Intel Xeon).", "HSEsol single point, 2 runs (14 atoms, 4×4×4 k-mesh, spin-polarised): 30 to 38 s each on 16 vCPUs (AMD EPYC).", "PBEsol+U single point, 2 runs (spin-polarised): 6 s (14 atoms, 16 k-points) and 20 s (28 atoms, 8 k-points) on 4 vCPUs (Intel Xeon).", "HSEsol relaxation (28 atoms, 32 k-points, spin-polarised, 5 steps): 17 min on 32 vCPUs (Intel Xeon).", "HSEsol relaxation (14 atoms, 4×4×4 k-mesh, spin-polarised, 5 steps): 4.5 min on 16 vCPUs (Intel Xeon).", "r²SCAN single point with band energies, 3 runs (28 atoms, 108 k-points, spin-polarised): from 31 s (bands at 12 k-points) to 2.1 min (bands at 64 k-points) on 16 vCPUs, summing to 3.7 min.", "HSEsol single point with band energies (28 atoms, 32 k-points, bands at 1 k-point, spin-polarised): 2.5 min on 16 vCPUs (AMD EPYC).", "Together these used 17 vCPU-hours."]}}